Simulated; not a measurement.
{"formula": "RbTl2ClF2", "space_group": "P2_1/m", "property": "effective masses", "method": {"name": "r²SCAN+rVV10 without spin–orbit coupling or phonons, as the bare bands' conductivity masses, averaged over each edge's carriers at 300 K", "program": "The DFT code and BoltzTraP2 26.3.1", "known_error": "In our tests against HSE06 with spin–orbit coupling, r²SCAN's mean masses were 8% off for the electrons of 12 semiconductors and 13% off for the holes of nine, which were mostly too light."}, "notes": ["A carrier's mass is the harmonic mean over directions.", "The distance to the next band is the least at one k-point, among the states within 0.1 eV of the edge.", "Spin–orbit coupling on its heavy atoms can change the masses markedly.", "Coordinates of k are in the reciprocal axes of the conventional cell.", "The remaining notes are on the crystal's structure and ground state.", "Without spin–orbit coupling, the gap in r²SCAN+rVV10 of a halide of Tl or Pb is typically about 10% too narrow.", "With spin–orbit coupling a gap in r²SCAN+rVV10 is usually too narrow, so it needn't be nearer the real one than the gap without."], "structure": {"cell": {"a": 7.13, "b": 6.148, "c": 7.419, "beta": 106.94}, "sites": [["Rb", "2e", 0.1946, 0.25, 0.4556], ["Tl", "2e", 0.0717, 0.25, 0.9486], ["Tl", "2e", 0.5965, 0.25, 0.1467], ["Cl", "2e", 0.6557, 0.25, 0.7329], ["F", "4f", 0.1365, 0.5076, 0.7341]], "relaxed_in": "r²SCAN+rVV10", "starting_structure": "a calculated one from the Alexandria database"}, "values": {"electron_mass_mₑ": 0.85, "electron_masses_by_direction_mₑ": {"along b": 0.56, "at 14° from [10−1]": 0.86, "at 12° from [101]": 1.7}, "electron_density_of_states_mass_mₑ": 1.4, "effective_density_of_conduction_states_at_300_K_per_cm3": 4.2e+19, "conduction_bottom_at": "near k = (0, 0.2, 0.5)", "distance_to_the_next_conduction_band_eV": 0.34, "hole_mass_mₑ": 1.5, "hole_masses_by_direction_mₑ": {"at 8° from c": 7.9, "across that direction": 1.1}, "hole_density_of_states_mass_mₑ": 1.9, "effective_density_of_valence_states_at_300_K_per_cm3": 6.7e+19, "valence_top_at": "zone-boundary point k = (0.5, 0, −0.5)", "distance_to_the_next_valence_band_eV": 0.4}, "ground_state": {"method": "r²SCAN+rVV10", "program": "dft", "energy_above_hull_meV_per_atom": 42, "magnetic_order": "none"}, "run_times": {"this_property": ["r²SCAN+rVV10 single point with band energies, 5 runs (12 atoms, 36 k-points): from 10 s (bands at 60 k-points) to 28 s (bands at 320 k-points) on 16 vCPUs (Intel Xeon), summing to 1.9 min.", "r²SCAN+rVV10 single point with band energies (12 atoms, 36 k-points, bands at 1 k-point): 13 s on 4 vCPUs (Intel Xeon).", "BoltzTraP2, band interpolation and Boltzmann transport (12 atoms, 4 bands, 568 irreducible k-points): 4 s on 4 vCPUs (Intel Xeon).", "Together these used 31 vCPU-minutes."]}}